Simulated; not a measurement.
{"formula": "OsGa3", "space_group": "P4_2/mnm", "property": "band gap", "method": {"name": "HSE06, without phonons or spin–orbit coupling, but for the values that name the coupling", "program": "dft"}, "notes": ["HSE06's band edges were sought on its k-mesh, at points where the ground state's bands lie at or near their edges, and where its own levels pointed to a narrower gap. So a place that symmetry doesn't fix is usually taken from those bands, and is only rough.", "The change that spin–orbit coupling makes to the gap is from HSE06 made self-consistent with it.", "Coordinates of k are in the reciprocal axes of the conventional cell."], "values": {"band_gap_eV": 1.15, "gap_type": "indirect", "valence_top_at": "near k = (0.43, 0.41, 0.5)", "conduction_bottom_at": "near k = (0, 0, 0.41)", "least_direct_gap_eV": 1.48, "least_direct_gap_at": "near k = (0.43, 0.41, 0.5)", "band_gap_with_spin_orbit_eV": 1.14, "least_direct_gap_with_spin_orbit_eV": 1.45}, "structure": {"cell": {"a": 6.483, "c": 6.788}, "sites": [["Os", "4f", 0.161, 0.161, 0], ["Ga", "4c", 0, 0.5, 0], ["Ga", "8j", 0.3456, 0.3456, 0.266]], "relaxed_in": "r²SCAN", "starting_structure": "a calculated one from the Materials Project"}, "ground_state": {"method": "r²SCAN", "program": "dft", "energy_above_hull_meV_per_atom": 0, "band_gap_eV": 0.88, "band_gap_with_spin_orbit_eV": 0.88, "magnetic_order": "none"}, "notes_on_the_results": {"on_the_method": {"known_error": "In our tests on 13 compounds of Ru, Rh or Os without moments, to which it gave under 2.3 eV, HSE06's gap was always wider than the measured one, by 0.35 eV on average."}}, "run_times": {"this_property": ["HSE06 single point with band energies, 2 runs (16 atoms): 20 s (3×3×3 k-mesh, bands at 2 k-points) and 35 s (54 k-points, bands at 7 k-points) on 16 vCPUs (AMD EPYC).", "HSE06+SOC single point with band energies (16 atoms, 3×3×3 k-mesh, bands at 2 k-points): 3.5 min on 16 vCPUs (AMD EPYC).", "Together these used 70 vCPU-minutes."]}}